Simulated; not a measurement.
{"formula": "Zn(IO3)2·2H2O", "space_group": "P-1", "property": "point defect", "of": {"defect": "Zn vacancy", "site": ["Zn", "1a", 0, 0, 0]}, "method": {"name": "r²SCAN+rVV10 supercell at one k-point, searched from several starting structures in PBEsol, corrected for its size, and set against HSE06's band edges", "program": "VASP 6.6.1, with our DFT code for the band edges and the permittivity, and pydefect 0.10.1 for the correction"}, "notes": ["Charges from +4 to −2 were calculated, in a supercell of 120 atoms whose images lie 11.3 Å apart. There, at one mean-value k-point, away from Γ, VASP relaxed 52 defect structures with PBEsol, and then, with r²SCAN+rVV10, the best at each charge that the defect held. A relaxation stops, often at its first step in the second functional, once it is predicted to gain under 4 meV more in the first or 8 meV in the second, and that gain is counted. One that runs out of steps may have up to 50 meV left. The size correction (after Kumagai and Oba) uses a static permittivity of 6.3 to 10.5 by axis. Of two sites it is on the one that is lowest at a charge of −2, by 0.11 eV in PBEsol. Its other charges were started only there, and on another site its levels may differ.", "Each charge's spin was chosen at a k-point that splits degenerate levels, and in PBEsol unless another came close there, so a higher one may be the true one. Only the nearest neighbours are listed, so longer bonds may be left out.", "The remaining notes are on the crystal's structure and ground state.", "The gap in r²SCAN+rVV10 is typically 20 to 30% too narrow, by our tests."], "caution": "Some of these results are doubtful; see the notes after them.", "structure": {"cell": {"a": 4.785, "b": 6.584, "c": 10.859, "alpha": 99.3, "beta": 90.8, "gamma": 93.54}, "sites": [["Zn", "1a", 0, 0, 0], ["Zn", "1b", 0, 0, 0.5], ["H", "2i", 0.2342, 0.3749, 0.0192], ["H", "2i", 0.3057, 0.3483, 0.5516], ["H", "2i", 0.4628, 0.2287, 0.0455], ["H", "2i", 0.4575, 0.2042, 0.4439], ["I", "2i", 0.0987, 0.7038, 0.7284], ["I", "2i", 0.3694, 0.7767, 0.2278], ["O", "2i", 0.1476, 0.5664, 0.142], ["O", "2i", 0.2011, 0.7889, 0.3771], ["O", "2i", 0.2048, 0.9875, 0.1689], ["O", "2i", 0.2357, 0.8002, 0.8858], ["O", "2i", 0.2571, 0.9039, 0.6453], ["O", "2i", 0.2737, 0.2396, 0.4774], ["O", "2i", 0.309, 0.2415, 0.9856], ["O", "2i", 0.3571, 0.5184, 0.6825]], "relaxed_in": "r²SCAN+rVV10", "starting_structure": "a calculated one from the Materials Project"}, "values": {"stable_charges": null, "transition_levels": null, "formation_energy_with_fermi_level_at_valence_band_top_eV": null, "formation_energy_with_fermi_level_in_mid_gap_eV": null}, "ground_state": {"method": "r²SCAN+rVV10", "program": "our DFT code", "energy_above_hull_meV_per_atom": 0, "magnetic_order": "none"}, "notes_on_the_results": {"notes": ["The band edges are HSE06's, by our DFT code, 4.8 eV apart. Aligned by the mean electrostatic potential, HSE06's valence-band top lies 0.72 eV below r²SCAN+rVV10's, and its conduction-band bottom 0.37 eV above r²SCAN+rVV10's, whose gap is 3.68 eV with the supercell's settings. These values leave out spin–orbit coupling, which narrows the ground state's gap by 0.03 eV. Unless it is said below, a deep level stays put while those edges move, so its depth changes by that edge's shift.", "The defect's levels aren't settled, since at a charge of +2 and −1 a run didn't finish or didn't settle.", "The study goes on without counting those runs of the defect, so none of the numbers below is settled. As the Fermi level rises through the gap, the defect's charge goes from +2 to +1, then 0, then −1, then −2. (+2/+1) lies 1.31 eV above the valence-band top and 3.46 eV below the conduction-band bottom. (+1/0) lies 1.48 eV above the valence-band top and 3.29 eV below the conduction-band bottom. (0/−1) lies 1.73 eV above the valence-band top and 3.04 eV below the conduction-band bottom. (−1/−2) lies 1.80 eV above the valence-band top and 2.96 eV below the conduction-band bottom: its hole traps itself on a single O (one with 2 H and 1 I neighbours). That comes from the closed shell's own orbital, counted from the band edge, which avoids the self-interaction that spreads such a carrier. This level moves with that edge, so HSE06's shift is no part of its depth.", "At a charge of −2, its 6 nearest O (at first 2.06 to 2.13 Å away) move by 0.1 to 0.4 Å outwards. At a charge of 0, one H atom nearby moves 1.8 Å towards the site, and then has 1 O at 1.00 Å, while one other H atom moves 1.5 Å, and two O have formed a bond of 1.42 Å. At a charge of +1, with one unpaired electron and 88% of the atoms' spin on two O, one H atom nearby moves 3.2 Å, into the empty site, and then has 1 O at 1.04 Å, and two O have formed a bond of 1.28 Å. At a charge of +2, with two unpaired electrons and 97% of the atoms' spin on two O, one H atom nearby moves 1.6 Å, and then has 1 O at 1.00 Å, while one other H atom moves 1.1 Å away from the site, and two O have formed a bond of 1.22 Å. At a charge of −1 the defect has the trapped hole. 89% of its orbital is on one O. The O's 2 bonds to H, of 0.98 Å, lengthen by between 0.04 and 0.33 Å, and its bond to I, of 2.47 Å, lengthens by 0.52 Å. A bond forms between one H and one O, which close from 1.86 to 1.11 Å.", "Formation energy, not settled: 1.86 eV with the Fermi level in mid-gap (0.30 eV at the valence-band top and −2.91 eV at the conduction-band bottom), with a chemical potential, counted from the element at 0 K, of −3.17 eV for Zn, in equilibrium with I₂ gas at 1000 K and 1 bar, solid H₂O from the Materials Project and solid ZnO from the Materials Project. By these energies the crystal can't form from H₂, I₂ and O₂ at 1000 K and 1 bar (−0.71 eV for H, −1.06 eV for I and −1.10 eV for O), so the growth that needs the least of those gases is taken, whether or not it is the best. Where the energy is below zero, the defect would form until it had moved the Fermi level.", "At a charge of −1 the defect can capture an electron from the conduction-band bottom, which frees 2.96 eV. Its luminescence isn't settled, since its levels aren't, so these numbers are only for information. The atoms then move, by 4.4 amu^½ Å in mass-weighted distance, and give 2.01 eV to phonons, so the emission peaks at 0.95 eV. Of that relaxation, 0.34 eV is the correction for the cell's size, mostly for the ions' polarisation beyond it. The motion and its forces are only those within the cell. By the forces that set off that motion, the phonons' mean energy is 147 meV, and so the Huang–Rhys factor is 14. That makes the band 1.28 eV wide at half its height in the cold, and 1.28 eV at 300 K. The two states' parabolas cross 0.11 eV up, which is the classical barrier to capture without light. Any error in HSE06's gap passes into these energies.", "At a charge of +2, 0 and −1 at least one starting structure didn't settle, or rearranged the whole cell, and is left out. At a charge of 0 or above, the vacancy's holes can bond the anions around it in many ways. So further starting structures brought those anions together, or moved one towards the empty site. The most promising new structures, if any, were also relaxed in r²SCAN+rVV10, and count where it finds them clearly lower. A still lower one isn't ruled out."], "on_the_method": {"known_error": "This sort of defect wasn't checked systematically, but donors' levels deeper than 0.1 eV were 0.4 eV from measured ones on average, and anion vacancies' 0.6 eV; formation energies were 0.5 eV off for Schottky and Frenkel pairs, nearly all in halides, and a like calculation of neutral oxygen vacancies was 0.8 eV off."}}, "run_times": {"this_property": ["Our DFT code, r²SCAN single point, 2 runs (30 atoms): 7 s (32 k-points) and 20 s (120 k-points) on 16 vCPUs (AMD EPYC).", "Our DFT code, r²SCAN single point with band energies, 2 runs (30 atoms, 32 k-points): 12 s (bands at 22 k-points) and 22 s (bands at 134 k-points) on 16 vCPUs (AMD EPYC).", "Our DFT code, HSE06 single point with band energies (30 atoms, 18 k-points, bands at 4 k-points): 2.4 min on 16 vCPUs (Intel Xeon).", "Our DFT code, r²SCAN single point with band energies (30 atoms, 64 k-points, bands at 4 k-points): 16 s on 16 vCPUs (Intel Xeon).", "Our DFT code, r²SCAN DFPT Γ-point phonons, permittivity and Born charges with their ground state (30 atoms, 32 k-points, further k-points of its own for the field's response): 85 s on 16 vCPUs (Intel Xeon).", "pydefect, finite-size charge corrections, 51 runs: 2 to 6 s each on 4 vCPUs, summing to 2.4 min.", "Its runs, timed or not, include those on the perfect crystal, and any on an element, but not those behind its hull of competing phases."]}}